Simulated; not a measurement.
{"material": "amorphous SiO₂/largely crystalline HfO₂ with an oxide layer of 75% Ba and 25% Sr", "family": "dipole layers between amorphous silica and largely crystalline hafnia", "design": {"dopant": "Sr", "codopant": "Ba", "share": 75}, "added_cations_1e14_per_cm2": {"Ba": 5.44, "Sr": 1.81}, "method": "Learned potentials made this structure. NEP89 quenched the two films, and PET-MAD relaxed them, and then, with every mass set to 25 u, melted the middle of the stack at 5000 K, held it at 3200 K for 4.5 ps, cooled it to 1400 K in 9 ps and then to 100 K, and relaxed it. r²SCAN at 500 eV (PAW, Γ point, dipole correction) then relaxed it for up to 12 steps, towards 0.12 eV/Å. Atoms tagged 0 stayed where the potentials put them, and those tagged 2 moved as one body. The undoped stacks' and crystalline oxides' values were calculated beforehand in the DFT code, with the same PAW files. A threshold shift is the vacuum step of a blank, which is the same stack with a layer of HfO₂, less this stack's.", "check_against_measurements": "This method missed its check: for six elements, differences between mean shifts were 0.32 V off, where 0.25 was allowed and predicting no change gives 0.44. That supports a large change's direction, and not its size. The other quantities are unchecked. No measured shift was compared for Ba. Measured with Sr alone, in other stacks: the most negative of five caps of unknown dose (Kirsch et al., Applied Physics Letters, 2008), whose shifts were 0.25 to 0.6 V in size (Sivasubramani et al., VLSI Symposium 2007).", "limits": "There is no silicon channel, gate metal or fixed charge, and the layer was put at the interface by hand. The potentials have no explicit long-range electrostatics. PET-MAD's energies favour large dipoles more than r²SCAN's do, so it probably exaggerates differences between layers. The slab's free faces can set its gap. The melt's height is fixed by an assumed volume for each oxide, which the added thickness mostly repeats.", "note": "This is one small glass. Its step scatters from glass to glass by 0.6 to 1.2 V, depending on the layer, so only the mean of many is a prediction. A state's shares are as the DFT code divides it among the atoms, and another division would give other shares.", "zero_of_the_shifts": "The blank only adds HfO₂ to HfO₂, which should shift nothing, yet its vacuum step lies 0.26 ± 0.05 V from that of the stack with no layer, for an unknown cause. So the zero of these shifts is unsure by about that much, and those from the blank were mostly more negative than the measured ones.", "threshold_shift_of_all_cells_V": {"mean": -1.369, "standard_error": 0.078, "cells": 128, "mean_from_the_stack_with_no_layer": -1.104}, "r2SCAN": {"vacuum_step_hafnia_less_silica_eV": 0.406, "slab_gap_eV": 3.29, "highest_filled_state_shares": {"O": 0.94, "Si": 0.0, "Hf": 0.05, "Ba": 0.01, "Sr": 0.0}, "lowest_empty_state_shares": {"O": 0.54, "Si": 0.05, "Hf": 0.05, "Ba": 0.28, "Sr": 0.08}, "threshold_shift_V": -1.29, "largest_force_left_eV_per_angstrom": 0.419, "dopants": {"Ba": {"effective_coordination_number": 5.87, "oxygen_bond_angstrom": 2.722, "share_of_its_oxygens_on_Si": 0.18, "share_of_its_oxygens_on_Hf": 0.85}, "Sr": {"effective_coordination_number": 5.15, "oxygen_bond_angstrom": 2.502, "share_of_its_oxygens_on_Si": 0.55, "share_of_its_oxygens_on_Hf": 0.55}}, "Si_O_Si_bridges": 46, "oxygens_on_one_Si": 5, "O_O_bonds": 0}, "structure_from_the_learned_potentials": {"cell_angstrom": [10.5, 10.5, 30.0], "elements": "O Si O O O O Si O O O Si O O Si O O Si Si Si O O Si O O O Si Si O Si O O O Si O O Si Si O O Si O Si O Si O O O O Si Si O O Si O O Si O O Si O O O O O O O Si O O O Si O O O Hf O O O O O Hf O O Hf O O Hf O O O Hf O O O Hf O O O Hf O Hf O O O O O O O O O O O Hf O O Hf Hf Hf O O Hf O O Hf Hf Hf Hf Hf Hf Hf O O O Hf Hf Hf O O O O O O Hf O Ba Ba O O Sr O O Ba O Ba Ba Ba O Sr O O", "tags": "0100100010110011011101001011001101001001100010000001001000010111011011111122122211121122122121122121112221121222221121222221212221111111211112121111111111111111", "positions_angstrom": [[7.891, 5.193, 6.628], [9.367, 1.742, 10.753], [6.822, 0.282, 8.357], [1.609, 0.13, 8.308], [1.8, 2.082, 10.52], [0.536, 1.276, 6.186], [8.693, 3.921, 7.292], [8.406, 7.182, 8.329], [4.279, 0.955, 12.638], [0.491, 7.145, 8.221], [8.867, 4.658, 10.403], [7.813, 1.705, 10.202], [2.058, 3.404, 5.678], [9.74, 7.282, 9.268], [9.661, 6.099, 10.422], [7.078, 8.874, 10.187], [4.563, 2.6, 8.566], [2.316, 7.924, 11.707], [1.931, 5.164, 13.189], [7.317, 4.804, 10.872], [5.439, 8.671, 8.061], [9.954, 9.296, 11.476], [3.94, 5.146, 5.539], [1.858, 6.798, 5.948], [2.521, 4.85, 9.868], [4.308, 0.776, 6.238], [5.979, 5.638, 11.395], [0.871, 8.684, 12.014], [6.03, 9.64, 9.211], [7.02, 7.79, 6.155], [6.019, 9.484, 12.528], [9.522, 3.338, 11.19], [7.302, 1.797, 8.624], [9.837, 8.739, 9.964], [4.41, 7.724, 5.793], [0.564, 7.515, 6.625], [7.092, 8.531, 11.77], [9.622, 7.086, 5.997], [4.414, 2.258, 5.489], [2.706, 3.466, 10.715], [9.93, 0.436, 11.604], [1.221, 1.483, 9.11], [6.127, 2.892, 8.664], [3.434, 6.524, 6.275], [5.364, 4.746, 12.559], [3.928, 3.719, 7.612], [5.436, 10.142, 5.88], [4.317, 1.161, 7.829], [8.194, 6.815, 6.749], [3.628, 3.622, 6.023], [8.135, 2.38, 7.34], [2.481, 6.591, 12.586], [0.884, 2.815, 6.607], [3.536, 6.479, 7.885], [10.124, 1.449, 9.343], [1.424, 10.497, 6.686], [8.848, 4.271, 8.852], [2.868, 0.084, 5.95], [5.616, 8.594, 6.444], [7.963, 1.415, 13.222], [0.703, 9.109, 6.367], [2.599, 5.079, 14.678], [2.523, 3.866, 12.28], [4.916, 10.234, 10.267], [10.112, 3.799, 6.518], [4.122, 2.835, 10.131], [3.419, 6.186, 9.489], [1.507, 2.741, 8.123], [4.909, 5.987, 10.18], [6.567, 7.032, 12.0], [4.608, 10.098, 11.899], [2.648, 7.472, 10.175], [1.841, 5.505, 18.083], [6.631, 0.585, 20.922], [10.128, 0.69, 22.982], [8.381, 10.073, 22.695], [2.881, 0.28, 16.672], [6.629, 9.751, 24.506], [8.379, 7.35, 22.503], [8.376, 2.1, 22.495], [7.744, 9.794, 17.823], [1.948, 8.404, 18.675], [9.899, 0.638, 20.892], [4.877, 8.604, 24.084], [8.068, 3.171, 15.603], [5.22, 5.296, 18.584], [1.377, 8.606, 24.087], [1.377, 4.827, 22.697], [7.994, 5.779, 14.391], [4.877, 10.074, 22.692], [8.377, 3.351, 24.081], [6.787, 3.373, 20.283], [8.378, 4.825, 22.695], [3.431, 9.002, 12.181], [6.504, 6.99, 18.868], [3.129, 2.058, 24.451], [3.132, 7.31, 24.46], [7.208, 8.782, 19.608], [6.628, 5.939, 22.986], [3.805, 2.845, 19.354], [8.782, 1.38, 14.941], [10.492, 0.179, 15.588], [4.875, 4.826, 22.696], [6.624, 7.311, 24.454], [6.627, 2.059, 24.449], [3.304, 5.578, 20.649], [3.701, 6.952, 16.831], [4.874, 7.351, 22.5], [3.505, 0.173, 20.589], [4.875, 2.1, 22.495], [10.124, 2.057, 24.454], [1.377, 10.075, 22.694], [3.127, 0.69, 22.98], [1.374, 7.353, 22.505], [9.27, 3.32, 19.677], [8.377, 4.946, 20.426], [8.379, 8.603, 24.086], [4.943, 4.296, 20.294], [3.126, 9.752, 24.507], [1.374, 2.102, 22.497], [4.876, 3.351, 24.081], [10.129, 9.75, 24.51], [10.125, 7.308, 24.463], [3.293, 0.98, 18.758], [10.127, 5.941, 22.989], [3.16, 6.844, 18.852], [1.376, 3.353, 24.083], [6.629, 0.688, 22.979], [3.126, 5.941, 22.988], [9.485, 4.505, 14.642], [10.33, 2.646, 14.394], [6.553, 5.9, 20.852], [7.579, 10.414, 15.909], [1.026, 9.828, 17.183], [5.285, 9.705, 20.326], [8.323, 1.651, 20.368], [6.627, 4.499, 24.509], [6.776, 7.936, 17.095], [8.053, 5.719, 18.638], [10.081, 5.82, 20.892], [4.76, 7.883, 19.579], [10.127, 4.498, 24.511], [1.792, 6.227, 16.24], [3.125, 4.499, 24.511], [1.269, 3.727, 20.079], [1.92, 1.396, 14.243], [1.341, 0.768, 18.651], [0.338, 5.182, 13.217], [7.35, 3.43, 17.808], [7.924, 1.157, 18.474], [5.122, 10.459, 18.462], [5.629, 5.55, 15.009], [1.233, 8.112, 15.946], [4.745, 9.276, 16.028], [10.382, 8.577, 20.406], [9.162, 7.966, 15.252], [10.387, 5.55, 16.0], [6.184, 2.438, 12.129], [9.61, 9.196, 17.833], [8.639, 8.735, 12.314]]}, "structure_after_r2SCAN": {"cell_angstrom": [10.5, 10.5, 30.0], "elements": "O Si O O O O Si O O O Si O O Si O O Si Si Si O O Si O O O Si Si O Si O O O Si O O Si Si O O Si O Si O Si O O O O Si Si O O Si O O Si O O Si O O O O O O O Si O O O Si O O O Hf O O O O O Hf O O Hf O O Hf O O O Hf O O O Hf O O O Hf O Hf O O O O O O O O O O O Hf O O Hf Hf Hf O O Hf O O Hf Hf Hf Hf Hf Hf Hf O O O Hf Hf Hf O O O O O O Hf O Ba Ba O O Sr O O Ba O Ba Ba Ba O Sr O O", "tags": "0100100010110011011101001011001101001001100010000001001000010111011011111122122211121122122121122121112221121222221121222221212221111111211112121111111111111111", "positions_angstrom": [[7.891, 5.193, 6.628], [9.314, 1.702, 11.011], [6.822, 0.282, 8.357], [1.609, 0.13, 8.308], [1.937, 2.063, 10.469], [0.536, 1.276, 6.186], [8.693, 3.921, 7.292], [8.406, 7.182, 8.329], [4.502, 0.988, 12.623], [0.491, 7.145, 8.221], [8.896, 4.657, 10.394], [7.838, 1.744, 10.154], [2.058, 3.404, 5.678], [9.74, 7.282, 9.268], [9.655, 6.116, 10.41], [7.107, 8.882, 10.156], [4.563, 2.6, 8.566], [2.463, 7.913, 11.711], [2.11, 5.18, 13.063], [7.331, 4.815, 10.842], [5.439, 8.671, 8.061], [10.116, 9.236, 11.461], [3.94, 5.146, 5.539], [1.858, 6.798, 5.948], [2.575, 4.872, 9.841], [4.308, 0.776, 6.238], [6.018, 5.67, 11.354], [0.964, 8.486, 11.994], [6.03, 9.64, 9.211], [7.02, 7.79, 6.155], [6.122, 9.481, 12.515], [9.561, 3.421, 11.219], [7.302, 1.797, 8.624], [9.888, 8.732, 9.944], [4.41, 7.724, 5.793], [0.564, 7.515, 6.625], [7.191, 8.53, 11.728], [9.622, 7.086, 5.997], [4.414, 2.258, 5.489], [2.766, 3.468, 10.652], [10.288, 0.323, 11.601], [1.221, 1.483, 9.11], [6.127, 2.892, 8.664], [3.434, 6.524, 6.275], [5.355, 4.787, 12.49], [3.928, 3.719, 7.612], [5.436, 10.142, 5.88], [4.317, 1.161, 7.829], [8.194, 6.815, 6.749], [3.628, 3.622, 6.023], [8.135, 2.38, 7.34], [2.808, 6.591, 12.566], [0.884, 2.815, 6.607], [3.536, 6.479, 7.885], [10.16, 1.502, 9.521], [1.424, 10.497, 6.686], [8.848, 4.271, 8.852], [2.868, 0.084, 5.95], [5.616, 8.594, 6.444], [8.41, 1.499, 12.474], [0.703, 9.109, 6.367], [2.697, 4.976, 14.558], [2.629, 3.849, 12.211], [4.929, 10.231, 10.256], [10.112, 3.799, 6.518], [4.203, 2.867, 10.132], [3.484, 6.2, 9.48], [1.507, 2.741, 8.123], [4.988, 6.012, 10.109], [6.619, 7.054, 11.969], [4.722, 10.113, 11.884], [2.769, 7.509, 10.166], [1.978, 5.71, 17.788], [6.944, 0.883, 20.325], [10.458, 1.018, 22.396], [8.711, 10.402, 22.109], [3.093, 0.348, 16.15], [6.959, 10.08, 23.92], [8.709, 7.678, 21.917], [8.706, 2.428, 21.909], [7.888, 10.133, 17.341], [2.121, 8.62, 18.226], [10.211, 1.018, 20.299], [5.207, 8.932, 23.498], [8.218, 3.016, 14.964], [5.512, 5.563, 17.981], [1.707, 8.934, 23.501], [1.707, 5.155, 22.111], [8.018, 5.686, 14.218], [5.207, 10.403, 22.106], [8.707, 3.679, 23.495], [7.12, 3.693, 19.654], [8.708, 5.153, 22.109], [3.497, 9.08, 12.2], [6.746, 7.265, 18.396], [3.459, 2.387, 23.865], [3.462, 7.638, 23.874], [7.439, 9.063, 19.102], [6.958, 6.267, 22.4], [4.106, 3.078, 18.738], [9.104, 1.328, 14.379], [10.715, 0.249, 15.104], [5.205, 5.155, 22.11], [6.954, 7.639, 23.868], [6.957, 2.387, 23.863], [3.647, 5.817, 20.095], [3.742, 7.09, 16.333], [5.204, 7.679, 21.914], [3.792, 0.467, 20.026], [5.205, 2.428, 21.909], [10.454, 2.386, 23.868], [1.707, 10.404, 22.108], [3.457, 1.018, 22.394], [1.704, 7.681, 21.919], [9.587, 3.662, 19.083], [8.719, 5.289, 19.852], [8.709, 8.931, 23.5], [5.257, 4.515, 19.682], [3.456, 10.08, 23.921], [1.704, 2.431, 21.911], [5.206, 3.679, 23.495], [10.459, 10.078, 23.924], [10.455, 7.636, 23.877], [3.571, 1.195, 18.186], [10.457, 6.269, 22.403], [3.373, 7.086, 18.384], [1.706, 3.682, 23.497], [6.959, 1.016, 22.393], [3.456, 6.27, 22.402], [9.603, 4.498, 14.183], [10.547, 2.696, 13.911], [6.868, 6.201, 20.27], [7.795, 10.525, 15.346], [1.222, 9.943, 16.764], [5.566, 9.977, 19.827], [8.612, 1.992, 19.78], [6.957, 4.828, 23.923], [6.934, 8.185, 16.601], [8.4, 6.13, 18.082], [10.411, 6.142, 20.319], [4.969, 8.189, 18.999], [10.457, 4.827, 23.925], [1.792, 6.256, 15.948], [3.455, 4.828, 23.925], [1.572, 3.88, 19.636], [2.157, 1.469, 13.872], [1.617, 0.986, 18.104], [0.535, 5.38, 12.964], [7.996, 3.837, 17.164], [8.237, 1.498, 17.862], [5.443, 10.707, 17.908], [5.512, 5.655, 14.958], [1.176, 8.103, 15.64], [4.99, 9.44, 15.477], [10.555, 8.896, 19.943], [9.165, 7.868, 15.114], [10.444, 5.346, 15.718], [6.259, 2.584, 12.039], [9.76, 9.506, 17.402], [8.731, 8.733, 12.264]]}, "run_times": ["melt and quench of 2 cells with the learned potential PET-MAD, 64 runs (160 atoms): 3,698 to 8,943 s each on 4 vCPUs (AMD EPYC, Intel Xeon).", "r²SCAN relaxation, 128 runs (160 atoms): 133 to 767 s each on 16 vCPUs (AMD EPYC, Intel Xeon).", "HSE06 single point, 4 runs (160 atoms): 456 to 1,087 s each on 16 vCPUs (AMD EPYC, Intel Xeon)."]}